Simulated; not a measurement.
{"formula": "MoCo3Ni4", "space_group": "I4/mmm", "property": "relaxed structure and formation energy", "method": {"name": "r²SCAN", "program": "dft", "known_error": "On magnetic metals in our tests, it missed measured formation enthalpies by 0.08 eV per atom and volumes by 2% on average. Its competing phases and elements may have used any of our builds. Put on one zero, their energies agreed within 0.13 meV per atom in nine of ten, but about one magnetic run in fifty ended in another state."}, "notes": ["A learned potential took the relaxation's first steps, and DFT finished it. No distortion of lower symmetry was looked for, except any that an order of spins or orbitals brings, so the crystal may be unstable against one.", "The hull is built from a list of measured and predicted phases of these elements, in the same method. Most of those were relaxed by a learned potential and then loosely by DFT, which in a few left the potential's cell as it was.", "In our tests the cohesive energies of 22 transition metals missed by 0.4 eV per atom on average, and a compound carries its elements' errors in proportion.", "The states at the Fermi level are averaged over about 0.1 eV.", "A label such as Co1 counts that element's sites, in the structure's order.", "The formation energy is relative to bcc Mo, ferromagnetic fcc Co (lower in r²SCAN than its usual form) and ferromagnetic fcc Ni.", "Our list of phases has no other structure of this formula, so none was compared.", "r²SCAN puts the magnetic metals Cr, Fe and Co too low in energy beside many of their compounds, so one that has been made can seem unstable, most of all where that element is among its competing phases. In our tests, the formation energies of CoSb, Co₂P, Zr₂Co, HfCo₂, FeGe, FeSi and Cr₃Si lay about 0.1 to 0.2 eV per atom above measured ones, but those of Pt's alloys with Cr or Fe (CrPt₃, FePt, FePt₃ and Fe₃Pt) lay about as far below.", "r²SCAN can give a metal moments that are too large, or that the real one lacks, and can choose the wrong order."], "structure": {"cell": {"a": 3.483, "c": 14.736}, "sites": [["Mo", "2a", 0, 0, 0], ["Co", "2b", 0, 0, 0.5], ["Co", "4e", 0, 0, 0.2519], ["Ni", "8g", 0, 0.5, 0.1266]], "relaxed_in": "r²SCAN", "before_relaxation": {"source": "a calculated one from the Alexandria database", "space_group": "I4/mmm", "cell": {"a": 3.526, "c": 14.678}, "sites": [["Mo", "2a", 0, 0, 0], ["Co", "2b", 0, 0, 0.5], ["Co", "4e", 0, 0, 0.2533], ["Ni", "8g", 0, 0.5, 0.1278]]}}, "values": {"formation_energy_eV_per_atom": 0.052, "energy_above_hull_meV_per_atom": 90, "cohesive_energy_eV_per_atom": 4.75, "band_gap_eV": 0.0, "states_at_fermi_level_per_eV_per_atom": 0.74, "unenhanced_sommerfeld_coefficient_mJ_per_K2_per_mol_of_atoms": 1.73, "density_g_per_cm3": 9.43, "volume_Å3_per_atom": 11.17, "magnetic_order": "ferromagnetic", "kind_of_order_is_decided_in_this_method": true, "net_moment_μB_per_formula_unit": 6.87, "dimensions_of_bonding": 3, "is_polar": false, "nearest_neighbours_Å": {"Co–Co": 2.46, "Mo–Co": 2.46, "Ni–Ni": 2.46}, "neighbours": {"Mo": "4 Co at 2.46 Å and 8 Ni at 2.55 Å [cuboctahedron]", "Co1": "4 Mo at 2.46 Å and 8 Ni at 2.55 Å [cuboctahedron]", "Co2": "4 Co at 2.46 Å and 8 Ni (4 at 2.50 and 4 at 2.54 Å) [cuboctahedron]", "Ni": "4 Ni at 2.46 Å, 6 Co (2 at 2.50, 2 at 2.54 and 2 at 2.55 Å) and 2 Mo at 2.55 Å [cuboctahedron]"}, "shortest_distances_of_other_pairs_Å": {"Mo–Mo": 3.48}, "lowest_mixture_of_other_formulas": [{"formula": "Co3Ni", "space_group": "P6_3/mmc", "share_of_atoms": 0.5, "formation_energy_eV_per_atom": -0.021, "structure_is_from": "the Materials Project"}, {"formula": "MoNi3", "space_group": "Pmmn", "share_of_atoms": 0.5, "formation_energy_eV_per_atom": -0.054, "structure_is_from": "the Materials Project"}], "energy_above_that_mixture_meV_per_atom": 90}, "run_times": {"relaxation_and_ground_state": ["The learned potential PET-OMat, first guess at the structure, which DFT may not use (8 atoms): 8 s on 4 vCPUs (AMD EPYC).", "r²SCAN single point, 11 runs: from 8 s (8 atoms, 400 k-points, light settings) to 73 s (16 atoms, 196 k-points, spin-polarised, light settings) on 4 vCPUs (Intel Xeon), summing to 5.5 min.", "r²SCAN single point, 6 runs (spin-polarised): from 24 s (16 atoms, 200 k-points, light settings) to 2.0 min (32 atoms, 144 k-points, light settings) on 16 vCPUs (Intel Xeon), summing to 4.7 min.", "r²SCAN relaxation, 5 runs (spin-polarised): from 19 s (8 atoms, 512 k-points, 6 steps) to 4.4 min (32 atoms, 135 k-points, 7 steps) on 16 vCPUs (Intel Xeon), summing to 7.4 min.", "r²SCAN single point (16 atoms, 196 k-points, spin-polarised, light settings): 2.2 min on 4 vCPUs (Intel Xeon).", "r²SCAN single point with band energies (8 atoms, 1,125 k-points, bands at 223 k-points, spin-polarised): 23 s on 16 vCPUs (Intel Xeon).", "Together these used 3.8 vCPU-hours."]}}